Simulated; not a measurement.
{"formula": "C18H26N4O10S2", "space_group": "P-1", "property": "effective masses", "method": {"name": "r²SCAN+rVV10 without spin–orbit coupling or phonons, as the bare bands' conductivity masses, averaged over each edge's carriers at 300 K", "program": "The DFT code and BoltzTraP2 26.3.1"}, "notes": ["A carrier's mass is the harmonic mean over directions.", "The distance to the next band is the least at one k-point, among the states within 0.1 eV of the edge.", "A density-of-states mass gives the effective density of states at 300 K, and can lie under the conductivity mass where a band isn't parabolic.", "Values are capped at 50 mₑ. A heavier mass is only rough, and the interpolation's noise can make it far too light.", "Coordinates of k are in the reciprocal axes of the conventional cell.", "The remaining notes are on the crystal's structure and ground state.", "In a crystal of molecules, the gap in r²SCAN+rVV10 was typically 35 to 45% narrower than by G₀W₀ in our tests."], "values": {"electron_mass_mₑ": 6.0, "electron_masses_by_direction_mₑ": {"at 24° from a": 3.6, "at 12° from [10−1]": 5.2, "at 3° from the normal to the ac plane": 31}, "electron_density_of_states_mass_mₑ": 4.9, "effective_density_of_conduction_states_at_300_K_per_cm3": 2.7e+20, "conduction_bottom_at": "zone-boundary point k = (0, 0.5, 0.5)", "distance_to_the_next_conduction_band_eV": 0.27, "hole_mass_mₑ": 10, "hole_masses_by_direction_mₑ": {"along c": 4.2, "at 9° from a": 24, "at 8° from the normal to the ac plane": "over 50"}, "hole_density_of_states_mass_mₑ": 9.1, "effective_density_of_valence_states_at_300_K_per_cm3": 6.8e+20, "valence_top_at": "zone-boundary point k = (0, 0.5, 0)", "distance_to_the_next_valence_band_eV": 0.06}, "structure": {"cell": {"a": 6.974, "b": 8.607, "c": 9.415, "alpha": 80.2, "beta": 88.1, "gamma": 71.31}, "sites": [["C", "2i", 0.0663, 0.3346, 0.4815], ["C", "2i", 0.1212, 0.6595, 1.0037], ["C", "2i", 0.1336, 0.5685, 0.5546], ["C", "2i", 0.1491, 0.5559, 0.1343], ["C", "2i", 0.1988, 0.4026, 0.5352], ["C", "2i", 0.2205, 0.5999, 0.8813], ["C", "2i", 0.2733, 0.6438, 0.6169], ["C", "2i", 0.2758, 0.3894, 0.1475], ["C", "2i", 0.3689, 0.3351, 0.0273], ["H", "2i", 0.0233, 0.7875, 0.9902], ["H", "2i", 0.0724, 0.6026, 0.2279], ["H", "2i", 0.1188, 0.2049, 0.4677], ["H", "2i", 0.0956, 0.8135, 0.7451], ["H", "2i", 0.1257, 0.0784, 0.7573], ["H", "2i", 0.2513, 0.044, 0.9009], ["H", "2i", 0.28, 0.7543, 0.5433], ["H", "2i", 0.2988, 0.3045, 0.2487], ["H", "2i", 0.3533, 0.3259, 0.5642], ["H", "2i", 0.4233, 0.389, 0.8149], ["H", "2i", 0.4274, 0.5568, 0.6308], ["H", "2i", 0.4682, 0.21, 0.0247], ["H", "2i", 0.4467, 0.0344, 0.7244], ["O", "2i", 0.0817, 0.972, 0.3063], ["O", "2i", 0.2446, 0.0923, 0.799], ["O", "2i", 0.2793, 0.9745, 0.0879], ["O", "2i", 0.3753, 0.7343, 0.2794], ["O", "2i", 0.4111, -0.0028, 0.3179], ["N", "2i", 0.2018, 0.6986, 0.7532], ["N", "2i", 0.3406, 0.4389, 0.8985], ["S", "2i", 0.2813, 0.9143, 0.2426]], "relaxed_in": "r²SCAN+rVV10", "starting_structure": "a measured one from the Crystallography Open Database"}, "ground_state": {"method": "r²SCAN+rVV10", "program": "dft", "energy_above_hull_meV_per_atom": 157, "magnetic_order": "none"}, "notes_on_the_results": {"notes": ["Holes, whose edge lies at the zone-boundary point k = (0, 0.5, 0): 4.19 mₑ along c, 23.6 at 9° from a and 71 at 8° from the normal to the ac plane, with a harmonic mean of 10.2. Their density-of-states mass, with all bands and valleys, is 9.07 mₑ. At the edge's own wavevector, the next band lies 0.24 eV lower. Among the states within 0.1 eV of the edge, that vertical distance falls to about 0.06 eV.", "The remaining notes are on the crystal's structure and ground state.", "Its volume ends 8% smaller than in the measured structure from which it began. The calculation leaves out thermal and zero-point expansion."], "on_the_method": {"known_error": "We have no test on crystals of molecules or on bands as narrow as its electrons' and holes', whose masses depend strongly on the functional, and whose real carriers often hop as small polarons."}}, "run_times": {"this_property": ["r²SCAN+rVV10 single point with band energies, 5 runs (60 atoms, 24 k-points): from 26 s (bands at 307 k-points) to 47 s (bands at 320 k-points) on 16 vCPUs, summing to 3.1 min.", "BoltzTraP2, band interpolation and Boltzmann transport (60 atoms, 4 bands, 411 irreducible k-points): 5 s on 4 vCPUs (AMD EPYC).", "Together these used 49 vCPU-minutes."]}}